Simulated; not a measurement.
{"material": "amorphous Zr₀.₈Al₀.₂O₁.₉ on 4H-SiC", "family": "amorphous insulators on GaN and silicon carbide", "design": {"channel": "4H-SiC", "host": "Zr", "guest": "Al", "share": 0.2, "nitrogen": 0}, "what": "one cell of amorphous Zr₀.₈Al₀.₂O₁.₉", "formula": "Al8Zr32O76", "method": "Quenched from the melt with the learned potential PET-MAD, which also gave the vibrations, and relaxed with its cell in r²SCAN (our DFT code). The gap with vibrations is from one snapshot, so its difference from the gap at rest is noisy. A gap is at Γ. It passes over one filled level for every 20 anions, and up to as many empty ones that are spread over fewer than ten atoms. The optical permittivity is from r²SCAN in VASP.", "check_against_measurements": {"summary": "Barriers for holes were compared with 18 photoemission values from three groups, mostly of simple oxides on GaN. A change of insulator within one group's values was 0.63 eV off, against 1.03 eV for predicting no change, but among the metal oxides alone it was hardly better than predicting no change. Barriers for electrons failed the same check (1.6 eV off, no better than no change), and oxynitrides, the interface's own dipole and the other properties are unchecked.", "properties": {"barrier for holes": {"bar": "missed, with an error in a change of 0.63 eV, where 0.5 was allowed and predicting no change gives 1.03", "least_change_taken_as_resolved": "0.65 eV"}}, "failed": {"barrier for electrons": "an error in a change of 1.63 eV, against a bar of 0.50 and 1.60 for predicting no change"}}, "known_limit": "Against 12 measured cases on GaN and SiC, ten of this method's conduction edges were within about 0.8 eV, as often high as low. MgO's was about 3 eV too low, and that of an oxide of Al and Ti 1.5 eV too high. So a change in the barrier for electrons between insulators was no better than predicting none.", "caveats": ["By our own rule, a cell is partly crystallised if its cations' strongest Bragg peak is over half a perfect crystal's. Glassy ones have 0.15 to 0.4 of it, and some lie between.", "The hybrid's gaps of these glasses can miss those of real films by about 2 eV either way. Silica's is 9.9 eV against a measured 8.9 (Afanas'ev and Stesmans, 2000), and MgO's barriers on GaN are 2.3 eV for holes and 0.1 for electrons, against a measured 1.2 and 2.8 (Supardan and colleagues, 2019)."], "quench_ps": 14.1, "partly_crystallised": false, "density_g_cm3": 4.764, "optical_permittivity_zz": 4.168, "gap_ev": {"r2scan": 4.277, "hse06": 5.373, "dielectric_dependent_pbe0": 6.045, "dielectric_dependent_pbe0_with_vibrations": 5.854}, "cations": {"Al": {"anions_around": 4.25, "median_bond_angstrom": 1.773}, "Zr": {"anions_around": 6.312, "median_bond_angstrom": 2.114}}, "largest_force_left_ev_angstrom": 0.057, "structure_from_learned_potential": {"lattice_angstrom": [[11.509, 0.0, 0.0], [0.0, 11.509, 0.0], [0.0, 0.0, 11.509]], "sites_fractional": [["O", 0.4671, 0.701, 0.6339], ["O", 0.2228, 0.3531, 0.8085], ["O", 0.0807, 0.6583, 0.9768], ["O", 0.6976, 0.8426, 0.403], ["O", 0.9851, 0.9867, 0.3929], ["O", 0.3718, 0.4984, 0.676], ["O", 0.7504, 0.6331, 0.5008], ["Zr", 0.555, 0.3065, 0.4559], ["O", 0.8617, 0.382, 0.6086], ["O", 0.517, 0.7351, 0.8707], ["O", 0.9335, 0.0781, 0.9582], ["O", 0.7928, 0.0473, 0.467], ["O", 0.2685, 0.0888, 0.7583], ["O", 0.5703, 0.6096, 0.0491], ["Zr", 0.9196, 0.6732, 0.0954], ["O", 0.4882, 0.8175, 0.1193], ["Zr", 0.6036, 0.8797, 0.803], ["Zr", 0.8138, 0.9545, 0.3175], ["O", 0.8808, 0.0491, 0.1754], ["O", 0.0945, 0.8968, 0.8703], ["O", 0.9984, 0.4717, 0.8229], ["Zr", 0.1813, 0.5628, 0.1537], ["Zr", 0.0416, 0.118, 0.107], ["Zr", 0.6327, 0.7513, 0.5584], ["Zr", 0.5646, 0.807, 0.2882], ["O", 0.2109, 0.1364, 0.337], ["Zr", 0.2509, 0.2813, 0.991], ["O", 0.9266, 0.8415, 0.017], ["O", 0.6771, 0.9412, 0.1841], ["Al", 0.7608, 0.3124, 0.0037], ["Zr", 0.3965, 0.4153, 0.2639], ["Zr", 0.2776, 0.497, 0.536], ["O", 0.4022, 0.2502, 0.9], ["O", 0.3471, 0.3003, 0.1416], ["O", 0.4844, 0.7901, 0.4414], ["O", 0.4185, 0.4425, 0.4446], ["Al", 0.5282, 0.9659, 0.1162], ["O", 0.9683, 0.2346, 0.4545], ["O", 0.2052, 0.4384, 0.3079], ["O", 0.3705, 0.2473, 0.6391], ["Zr", 0.7861, 0.9949, 0.0297], ["O", 0.5721, 0.405, 0.2665], ["Al", 0.8616, 0.3442, 0.4605], ["O", 0.1755, 0.3477, 0.5368], ["O", 0.8179, 0.5888, 0.2213], ["Al", 0.6888, 0.0601, 0.5752], ["O", 0.4541, 0.9844, 0.2578], ["O", 0.3088, 0.6419, 0.8648], ["O", 0.5822, 0.3569, 0.6281], ["Zr", 0.6602, 0.5915, 0.891], ["Zr", 0.9025, 0.533, 0.7005], ["Zr", 0.1849, 0.2332, 0.6819], ["Al", 0.4264, 0.6256, 0.7642], ["O", 0.7732, 0.9225, 0.8565], ["O", 0.5993, 0.6474, 0.2695], ["O", 0.4327, 0.2363, 0.3414], ["O", 0.0188, 0.1874, 0.7263], ["Zr", 0.7361, 0.312, 0.7163], ["O", 0.2473, 0.6656, 0.4936], ["O", 0.1326, 0.1035, 0.5519], ["Zr", 0.256, 0.9205, 0.7994], ["Zr", 0.4154, 0.6925, 0.025], ["O", 0.5632, 0.1377, 0.5356], ["O", 0.2618, 0.7192, 0.1089], ["O", 0.0112, 0.5069, 0.1348], ["O", 0.7462, 0.492, 0.7665], ["Zr", 0.8811, 0.6291, 0.3935], ["Al", 0.9362, 0.3964, 0.2057], ["O", 0.1572, 0.5646, 0.6765], ["O", 0.2005, 0.8249, 0.6593], ["O", 0.8089, 0.3538, 0.1422], ["O", 0.1019, 0.9477, 0.1551], ["O", 0.0748, 0.24, 0.9695], ["Zr", 0.6648, 0.5117, 0.1664], ["O", 0.9497, 0.9458, 0.6722], ["Al", 0.9651, 0.2027, 0.8685], ["O", 0.6067, 0.2863, 0.8356], ["Zr", 0.4316, 0.0814, 0.6454], ["O", 0.3021, 0.8717, 0.9566], ["O", 0.9627, 0.7069, 0.7284], ["Zr", 0.0667, 0.8537, 0.3094], ["O", 0.6858, 0.7312, 0.7314], ["O", 0.7078, 0.1636, 0.0166], ["O", 0.22, 0.1312, 0.0926], ["O", 0.7846, 0.1482, 0.6595], ["O", 0.3515, 0.0, 0.5147], ["Zr", 0.9487, 0.081, 0.5657], ["O", 0.72, 0.3055, 0.4297], ["O", 0.2092, 0.882, 0.4084], ["Zr", 0.0878, 0.7025, 0.5912], ["O", 0.0054, 0.7495, 0.4426], ["Zr", 0.5505, 0.1472, 0.9314], ["O", 0.9245, 0.4397, 0.3562], ["O", 0.3694, 0.5483, 0.1589], ["O", 0.5495, 0.0622, 0.778], ["O", 0.84, 0.2887, 0.8721], ["O", 0.6769, 0.4389, 0.9956], ["Zr", 0.1174, 0.2845, 0.3749], ["Zr", 0.4552, 0.3603, 0.7611], ["Zr", 0.9307, 0.8542, 0.8189], ["Zr", 0.1566, 0.532, 0.856], ["O", 0.8071, 0.6466, 0.9688], ["Al", 0.2158, 0.0294, 0.4495], ["O", 0.9741, 0.5666, 0.5386], ["O", 0.5087, 0.5125, 0.8324], ["O", 0.4112, 0.9032, 0.7088], ["O", 0.2107, 0.4547, 0.0127], ["O", 0.6385, 0.922, 0.6238], ["O", 0.8868, 0.8016, 0.2649], ["Zr", 0.3616, 0.1301, 0.2223], ["Zr", 0.3468, 0.8142, 0.5444], ["O", 0.6006, 0.9652, 0.9733], ["O", 0.0762, 0.7103, 0.2005], ["Zr", 0.1417, 0.8235, 0.0318], ["O", 0.4633, 0.1015, 0.0761], ["O", 0.0311, 0.2682, 0.2152]]}, "structure_after_r2scan": {"lattice_angstrom": [[11.647, 0.141, -0.102], [0.141, 11.453, 0.015], [-0.102, 0.015, 11.371]], "sites_fractional": [["O", 0.468, 0.6956, 0.6337], ["O", 0.212, 0.3521, 0.8074], ["O", 0.0861, 0.6564, 0.9791], ["O", 0.7241, 0.8064, 0.4024], ["O", 0.9846, 0.993, 0.389], ["O", 0.3709, 0.4963, 0.6752], ["O", 0.7547, 0.6195, 0.5308], ["Zr", 0.556, 0.3047, 0.4524], ["O", 0.8572, 0.3905, 0.6094], ["O", 0.5146, 0.7345, 0.8724], ["O", 0.9351, 0.0753, 0.9533], ["O", 0.788, 0.038, 0.4677], ["O", 0.2672, 0.086, 0.7559], ["O", 0.5688, 0.6077, 0.0564], ["Zr", 0.9159, 0.6784, 0.0995], ["O", 0.496, 0.8132, 0.1229], ["Zr", 0.6041, 0.878, 0.8077], ["Zr", 0.8169, 0.9552, 0.3143], ["O", 0.8824, 0.0497, 0.1734], ["O", 0.1011, 0.898, 0.8697], ["O", 0.9908, 0.4903, 0.8094], ["Zr", 0.1788, 0.5629, 0.1494], ["Zr", 0.044, 0.1201, 0.1069], ["Zr", 0.634, 0.744, 0.5666], ["Zr", 0.5739, 0.7978, 0.2913], ["O", 0.2119, 0.1316, 0.3293], ["Zr", 0.2496, 0.2786, 0.9864], ["O", 0.9293, 0.8429, 0.0115], ["O", 0.679, 0.9401, 0.1913], ["Al", 0.7617, 0.3115, 0.0053], ["Zr", 0.3933, 0.4111, 0.2608], ["Zr", 0.2774, 0.4966, 0.531], ["O", 0.4038, 0.2519, 0.8975], ["O", 0.3477, 0.2954, 0.1368], ["O", 0.4963, 0.8041, 0.4468], ["O", 0.4191, 0.4401, 0.4435], ["Al", 0.5328, 0.9625, 0.1193], ["O", 0.9639, 0.2425, 0.452], ["O", 0.2071, 0.4352, 0.3069], ["O", 0.369, 0.2463, 0.641], ["Zr", 0.7905, 0.9947, 0.0267], ["O", 0.5683, 0.3962, 0.2645], ["Al", 0.8568, 0.353, 0.4603], ["O", 0.1757, 0.35, 0.5358], ["O", 0.8051, 0.6051, 0.2236], ["Al", 0.6901, 0.0572, 0.5801], ["O", 0.4568, 0.9813, 0.2592], ["O", 0.3085, 0.6383, 0.8673], ["O", 0.5825, 0.3568, 0.6259], ["Zr", 0.6572, 0.591, 0.8965], ["Zr", 0.8818, 0.5529, 0.6902], ["Zr", 0.1834, 0.2327, 0.6804], ["Al", 0.4231, 0.6227, 0.7654], ["O", 0.775, 0.9265, 0.8512], ["O", 0.586, 0.6333, 0.2864], ["O", 0.431, 0.2323, 0.342], ["O", 0.0192, 0.189, 0.7223], ["Zr", 0.738, 0.3166, 0.7161], ["O", 0.249, 0.6665, 0.4868], ["O", 0.1314, 0.116, 0.538], ["Zr", 0.2618, 0.9164, 0.8007], ["Zr", 0.4127, 0.691, 0.0275], ["O", 0.5633, 0.134, 0.5379], ["O", 0.2645, 0.7199, 0.118], ["O", 0.0053, 0.5146, 0.1424], ["O", 0.7409, 0.4908, 0.7709], ["Zr", 0.8643, 0.6475, 0.3977], ["Al", 0.9357, 0.4011, 0.2106], ["O", 0.1629, 0.5679, 0.6708], ["O", 0.2083, 0.8221, 0.6585], ["O", 0.8105, 0.3573, 0.1451], ["O", 0.1024, 0.9493, 0.1537], ["O", 0.0723, 0.2384, 0.9684], ["Zr", 0.6634, 0.5067, 0.1725], ["O", 0.9586, 0.9521, 0.6666], ["Al", 0.965, 0.2014, 0.8649], ["O", 0.6101, 0.2836, 0.8354], ["Zr", 0.4318, 0.0801, 0.6441], ["O", 0.3063, 0.8658, 0.9611], ["O", 0.9656, 0.7177, 0.7256], ["Zr", 0.0672, 0.8548, 0.3077], ["O", 0.6878, 0.7256, 0.741], ["O", 0.7105, 0.1637, 0.0185], ["O", 0.2208, 0.1284, 0.088], ["O", 0.7872, 0.1493, 0.657], ["O", 0.3494, 0.9992, 0.5139], ["Zr", 0.9459, 0.0862, 0.5596], ["O", 0.72, 0.3044, 0.4319], ["O", 0.2067, 0.8812, 0.4106], ["Zr", 0.0881, 0.7056, 0.5888], ["O", 0.9977, 0.7581, 0.4411], ["Zr", 0.5527, 0.1483, 0.9324], ["O", 0.9086, 0.4525, 0.3569], ["O", 0.365, 0.5406, 0.149], ["O", 0.5502, 0.06, 0.7795], ["O", 0.8414, 0.2899, 0.8741], ["O", 0.6725, 0.4356, 0.9993], ["Zr", 0.1183, 0.2766, 0.3806], ["Zr", 0.4602, 0.3599, 0.7584], ["Zr", 0.936, 0.8645, 0.817], ["Zr", 0.1493, 0.5306, 0.85], ["O", 0.8021, 0.6489, 0.9737], ["Al", 0.2161, 0.0292, 0.4466], ["O", 0.9722, 0.5761, 0.5377], ["O", 0.5091, 0.5108, 0.8341], ["O", 0.4159, 0.9019, 0.7093], ["O", 0.1993, 0.449, 0.0119], ["O", 0.6447, 0.9168, 0.6261], ["O", 0.8916, 0.8071, 0.252], ["Zr", 0.363, 0.1261, 0.2205], ["Zr", 0.3492, 0.8114, 0.5412], ["O", 0.607, 0.9618, 0.9769], ["O", 0.0789, 0.7153, 0.1971], ["Zr", 0.1436, 0.8211, 0.0331], ["O", 0.4676, 0.0992, 0.0759], ["O", 0.0309, 0.2714, 0.218]]}, "run_times": ["r²SCAN and HSE06 on the channel's crystal in our DFT code (8 atoms): 8 s on 16 vCPUs (Intel Xeon).", "melt, quench and vibrations of the glass with PET-MAD, 6 runs (116 atoms): 927 to 3,151 s each on 4 vCPUs (AMD EPYC, Intel Xeon).", "r²SCAN relaxation of the glass in our DFT code, 6 runs (116 atoms): 116 to 660 s each on 16 vCPUs (AMD EPYC, Intel Xeon).", "levels of the glass in our DFT code, once with HSE06 and twice with dielectric-dependent PBE0, 6 runs (116 atoms): 345 to 671 s each on 16 vCPUs (AMD EPYC, Intel Xeon).", "melt and quench of the insulator on the channel with PET-MAD, 10 runs (267 atoms): 910 to 1,683 s each on 16 vCPUs (AMD EPYC, Intel Xeon).", "r²SCAN relaxation of the stack in our DFT code, 10 runs (363 atoms): 158 to 674 s each on 16 vCPUs (AMD EPYC, Intel Xeon)."]}